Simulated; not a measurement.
{"conductor": "NiAl (CsCl type)", "grain_boundary": "asymmetric 52.2° boundary (3 -4 0)/(2 -11 10) (Σ75)", "guest": "O", "series": ["One O atom in each repeat of the asymmetric 52.2° boundary (3 -4 0)/(2 -11 10) (Σ75) of NiAl (CsCl type)"], "method_of_the_energies": "Plane-wave PAW DFT in our DFT code, at 0 K, without vibrations or spin–orbit coupling. The periodic cell has 312 atoms, and two boundaries about 15 Å apart, which an inversion makes alike. r²SCAN relaxed its atoms (to 0.015 eV/Å, on a coarser mesh, and without the program's test for saddles) and its third vector. The energies are single points on a mesh of 18 k-points in the whole zone, in a single layer along the normal, with a Gaussian smearing of 0.15 eV extrapolated to none, and with the search for lower electronic states on. Those in PBEsol and RPBE are on r²SCAN's structures, scaled evenly to each method's own bulk volume. The plane waves fade out smoothly around 540 eV in r²SCAN, 510 eV in PBEsol and 510 eV in RPBE. The segregation energy is the cost of moving the guest to the boundary from the perfect crystal, so a negative one favours the boundary. In the perfect crystal the guest is taken as an added atom, and has the lowest of 1 form that r²SCAN relaxed, in holes that a learned potential proposed. That cell is fixed, and has 144 sites and 84 k-points. Any of the host's formula units that are gained or lost count at the bulk's energy. The clean boundary has the same cutoffs and k-points.", "method_of_the_resistance": "Landauer transmission at zero bias between two semi-infinite perfect crystals, from plane-wave PAW DFT in our DFT code, in r²SCAN, PBEsol and LAK (the meta-GGA of Lebeda, Aschebrock and Kümmel), all on one structure. The junction's potential comes from a slab of 471 atoms, with about 15 Å or more of each crystal, k-points that span 38 Å or more, a Gaussian smearing of 0.1 eV and no search for lower electronic states. Each crystal's potential comes from a bulk run of its own. The plane waves fade out smoothly around 540 eV in r²SCAN, 510 eV in PBEsol and 570 eV in LAK. The conductance per area, G, is averaged over the electrons' energies at 300 K, with the atoms at rest, and is summed over 50 inequivalent k-points in r²SCAN, on a fixed mesh of 12×8. With G₁ and G₂ the perfect crystals' ballistic conductances, the specific resistance is 1/G − (1/G₁ + 1/G₂)/2, a formula that takes the arriving electrons' directions to be randomised. 1 fΩ m² is 10⁻¹⁵ Ω m². The junction is one boundary of the periodic cell, cut midway to the next on each side, and not relaxed again. The program's second, refined self-consistent run was left out.", "structure_found_by": "The clean boundary is the lowest that r²SCAN relaxed after a search on learned potentials. The learned potential PET-MAD relaxed one O atom in each of 209 of the boundary's holes, which gave 141 unlike sites that lie within 4 Å of its plane and beside a disturbed atom. This series takes that potential's three lowest, and others spread evenly over its ranks. This one was number 128 from the lowest, and r²SCAN relaxed it, with no annealing. The guests repeat with the cell.", "tests": "For three lone O and C atoms at such boundaries in Ru and Cu, finer meshes at the boundary changed the segregation energy by at most 0.025 eV (2.5%). A finer sum over k-points, with 15 Å of each crystal in place of 11, changed the added resistance by at most 3% of itself. Thicker grains weren't tested with a guest. Without one, grains about 1.7 times as thick changed the resistance by 7% in MoSi2, by 4% in Cu and by under 2% in seven other conductors. On 15 ordered grain boundaries in 11 conductors, 25 Å of each crystal in the slab changed the resistance by at most 0.5%. As a second code, SIESTA with TBtrans repeated 21 of our smaller general boundaries and faults in PBEsol, on the same structures and by the same formula. Of those, 9 had guests, and all were drawn at random. Our DFT code's whole resistance differed from SIESTA's by a median 0.9%, and by at most 19%.", "lab_check": "We found no usable measurement of what a known amount of an impurity adds to a boundary's resistance. On elemental metals' clean boundaries this method missed its lab check, as in earlier studies, since real polycrystals resisted up to several times as much. These energies haven't been compared with measurements.", "geometry": {"chosen": "At random, from the boundaries with unlike planes on the two sides that fit a small periodic cell, are turned by over 15° and lie over 10° from a symmetric one, leaving out those near Σ3 to Σ11. It stands for a general boundary, but isn't a draw from a real film's.", "lower grain": {"plane": "(3 -4 0)", "along_x": "[0 0 -1]"}, "upper grain": {"plane": "(2 -11 10)", "along_x": "[-1 -2 -2]"}, "disorientation_deg": 52.2, "that_smallest_equivalent_rotation's_axis_from_the_boundary's_normal_deg": 90, "sigma": 75, "largest_strain_of_either_grain_in_the_plane_percent": 0.0, "r²SCAN_lattice_constants_A": [2.864, 2.864, 2.864]}, "doubts": ["Some of these results are doubtful; see the notes after them."], "guests_per_nm2": 0.81, "resistance": {"r²SCAN": {"specific_resistance_fOhm_m2": 0.842, "conductance_per_fOhm_m2": 0.5516, "perfect_crystal's_ballistic_conductance_per_fOhm_m2": {"lower grain": 1.03, "upper grain": 1.04}, "percent_of_channels_reflected": {"lower grain": 46.2, "upper grain": 46.7}, "percent_that_must_reflect_for_want_of_a_channel_at_the_same_wavevector_of_this_cell": {"lower grain": 4.0, "upper grain": 4.0}, "change_in_the_resistance_on_every_other_k_point_percent": 0.7}, "PBEsol": {"specific_resistance_fOhm_m2": 0.8, "conductance_per_fOhm_m2": 0.5658, "perfect_crystal's_ballistic_conductance_per_fOhm_m2": {"lower grain": 1.03, "upper grain": 1.04}, "percent_of_channels_reflected": {"lower grain": 45.1, "upper grain": 45.5}, "percent_that_must_reflect_for_want_of_a_channel_at_the_same_wavevector_of_this_cell": {"lower grain": 3.0, "upper grain": 4.0}, "change_in_the_resistance_on_every_other_k_point_percent": 0.5}, "LAK": {"specific_resistance_fOhm_m2": 0.908, "conductance_per_fOhm_m2": 0.5322, "perfect_crystal's_ballistic_conductance_per_fOhm_m2": {"lower grain": 1.02, "upper grain": 1.04}, "percent_of_channels_reflected": {"lower grain": 48.0, "upper grain": 48.6}, "percent_that_must_reflect_for_want_of_a_channel_at_the_same_wavevector_of_this_cell": {"lower grain": 4.0, "upper grain": 5.0}, "change_in_the_resistance_on_every_other_k_point_percent": 0.9}}, "its_range_across_methods_as_percent_of_their_mean": 12.7, "resistivity_that_one_such_boundary_across_a_line_every_10_nm_would_add_uOhm_cm": {"r²SCAN": 8.42, "PBEsol": 8.0, "LAK": 9.08}, "the_clean_boundary": {"r²SCAN_energy_J_m2": 1.31, "specific_resistance_fOhm_m2": {"r²SCAN": 0.723, "PBEsol": 0.689, "LAK": 0.778}}, "added_resistance": {"fOhm_m2": {"r²SCAN": 0.12, "PBEsol": 0.111, "LAK": 0.13}, "as_percent_of_the_clean": {"r²SCAN": 16.6, "PBEsol": 16.2, "LAK": 16.7}, "agreement": "Every method has the resistance rise.", "fOhm_m2_on_every_other_k_point": {"r²SCAN": 0.122, "PBEsol": 0.113, "LAK": 0.132}}, "the_boundary": {"about": "In r²SCAN, against the perfect crystal with as many atoms. An atom is disturbed if its dozen or so nearest neighbours lie, as a root mean square, over 0.25 Å from their places on either side, where one of the wrong element counts as missing. Those counts, the distances and the holes are of the host's atoms alone. A guest's neighbours reach to 1.25 times its shortest bond to another element, allowing for the atoms' sizes.", "guests": [{"height_over_the_boundary's_plane_A": -2.5, "neighbours_A": [["Al", 1.76], ["Al", 1.77], ["Ni", 1.9], ["Ni", 1.92]], "Voronoi_volume_A3": 8.7}], "the_guest_in_the_bulk": {"sort": "an added atom", "neighbours_A": [["Al", 1.76], ["Al", 1.77], ["Ni", 1.92], ["Ni", 1.93]], "Voronoi_volume_A3": 8.4}, "farthest_that_a_host_atom_moved_A": 0.33, "with_the_guests": {"repeat's_area_A2": 123.0, "excess_volume_A3_per_A2": 0.34, "disturbed_atoms_per_nm2": 47.1, "thickness_of_their_layer_A": 7.1, "change_in_pairs_within_2.67_A_per_nm2": {"Al–Al": 8.1, "Al–Ni": -34.1, "Ni–Ni": 19.5}, "shortest_distances_A": {"Al–Al": {"here": 2.58, "in_the_bulk": 2.86}, "Al–Ni": {"here": 2.26, "in_the_bulk": 2.48}, "Ni–Ni": {"here": 2.38, "in_the_bulk": 2.86}}, "roomiest_hole's_distance_to_its_atoms_A": {"here": 2.07, "in_the_bulk": 1.6}}, "clean": {"repeat's_area_A2": 123.0, "excess_volume_A3_per_A2": 0.29, "disturbed_atoms_per_nm2": 44.7, "thickness_of_their_layer_A": 6.8, "change_in_pairs_within_2.67_A_per_nm2": {"Al–Al": 7.3, "Al–Ni": -33.3, "Ni–Ni": 17.1}, "shortest_distances_A": {"Al–Al": {"here": 2.61, "in_the_bulk": 2.86}, "Al–Ni": {"here": 2.27, "in_the_bulk": 2.48}, "Ni–Ni": {"here": 2.38, "in_the_bulk": 2.86}}, "roomiest_hole's_distance_to_its_atoms_A": {"here": 2.08, "in_the_bulk": 1.6}}}, "structure": {"repeat_in_the_plane_A": [[8.5913, 0.0, 0.0], [-2.8638, 14.3188, 0.0]], "lower_crystal": {"fills_the_heights_below_A": -0.143, "vectors_A": [[-2.8638, 0.0, 0.0], [0.0, -14.3188, 0.0], [0.0, -4.0093, 0.5728]], "atoms_A": [["Ni", 4.296, 12.314, 0.286], ["Al", 2.864, 14.319, 0.0]]}, "atoms_between_A": [["Al", 5.714, -0.008, -0.003], ["Al", 0.0, 0.0, 0.0], ["Al", 2.877, 0.008, 0.003], ["Ni", 1.439, 12.276, 0.093], ["Ni", -1.428, 12.331, 0.136], ["Ni", 4.307, 12.289, 0.147], ["Al", -0.015, 10.308, 0.418], ["Al", 5.735, 10.3, 0.446], ["Al", 2.897, 10.294, 0.46], ["Ni", 1.391, 8.294, 0.837], ["Ni", -1.419, 8.282, 0.841], ["Ni", 4.329, 8.266, 0.881], ["Al", 2.802, 6.291, 1.108], ["Al", 5.768, 6.279, 1.17], ["Al", -0.006, 6.281, 1.173], ["Ni", 4.248, 4.301, 1.521], ["Ni", 7.187, 4.28, 1.567], ["Ni", 1.422, 4.28, 1.6], ["Al", -0.008, 2.281, 1.866], ["Al", 5.727, 2.301, 1.889], ["Al", 2.868, 2.296, 1.891], ["Ni", 7.151, 0.288, 2.063], ["Ni", 1.445, 0.297, 2.074], ["Ni", 4.313, 0.31, 2.083], ["Al", 2.869, 12.583, 2.144], ["Al", 0.012, 12.614, 2.162], ["Al", 5.754, 12.591, 2.179], ["Ni", 1.384, 10.596, 2.367], ["Ni", -1.388, 10.596, 2.408], ["Ni", 4.343, 10.536, 2.457], ["Al", 2.813, 8.605, 2.792], ["Al", 5.795, 8.59, 2.839], ["Al", -0.002, 8.58, 2.849], ["Ni", 4.221, 6.421, 2.933], ["Ni", 1.41, 6.597, 3.179], ["Ni", 7.203, 6.561, 3.227], ["Al", 5.662, 4.551, 3.489], ["Al", 0.024, 4.548, 3.594], ["Al", 2.799, 4.52, 3.644], ["Ni", 1.41, 2.506, 3.907], ["Ni", 7.164, 2.578, 3.963], ["Ni", 4.327, 2.58, 4.027], ["Al", -0.02, 0.563, 4.094], ["Ni", 4.306, 12.869, 4.127], ["Al", 2.911, 0.59, 4.129], ["Al", 5.75, 0.597, 4.134], ["Ni", 1.442, 12.895, 4.154], ["Ni", -1.36, 12.916, 4.22], ["Al", 2.815, 10.893, 4.313], ["Al", 0.028, 10.88, 4.409], ["Al", 5.847, 10.899, 4.424], ["O", 4.318, 7.259, 4.658], ["Ni", 4.278, 9.154, 4.811], ["Ni", 1.378, 8.825, 4.891], ["Ni", -1.304, 8.862, 4.931], ["Al", 2.685, 6.841, 5.21], ["Al", -0.017, 6.757, 5.28], ["Al", 5.917, 6.889, 5.284], ["Ni", 6.98, 4.79, 5.362], ["Ni", 4.222, 4.686, 5.641], ["Al", 2.893, 2.658, 6.03], ["Al", 0.055, 2.972, 6.057], ["Ni", 1.347, 0.823, 6.084], ["Al", 2.928, 13.089, 6.119], ["Al", 5.713, 13.075, 6.146], ["Al", 5.833, 2.836, 6.192], ["Ni", 4.254, 11.124, 6.219], ["Ni", 7.226, 0.817, 6.229], ["Ni", 1.532, 11.038, 6.257], ["Al", 0.128, 13.193, 6.266], ["Ni", 4.488, 0.847, 6.323], ["Ni", -1.282, 11.219, 6.394], ["Al", 5.734, 9.187, 6.759], ["Al", 2.891, 9.072, 6.927], ["Al", 2.064, 5.002, 6.935], ["Ni", -0.239, 5.208, 7.26], ["Ni", 1.205, 7.342, 7.266], ["Ni", -1.375, 7.466, 7.349], ["Al", 5.743, 5.404, 7.387], ["Ni", 3.685, 6.7, 7.409], ["Al", 0.022, 9.503, 7.414], ["Ni", 5.562, 10.912, 8.223], ["Al", 3.092, 11.354, 8.224], ["Ni", 4.514, 13.306, 8.276], ["Ni", 2.715, 0.406, 8.3], ["Ni", 0.69, 11.928, 8.304], ["Al", 0.274, 0.968, 8.308], ["Ni", 1.805, 3.014, 8.337], ["Al", -1.541, 12.704, 8.363], ["Al", 2.158, 14.001, 8.449], ["Al", 4.213, 2.339, 8.6], ["Ni", 6.52, 1.632, 8.614], ["Al", -0.533, 3.555, 8.906], ["Al", 3.496, 4.925, 9.148], ["Ni", 1.152, 5.601, 9.219], ["Ni", 5.759, 4.131, 9.299], ["Al", 7.349, 6.158, 9.355], ["Al", 2.543, 7.634, 9.365], ["Ni", 5.044, 6.877, 9.411], ["Al", 6.311, 8.948, 9.497], ["Ni", 0.093, 8.188, 9.533], ["Ni", 3.878, 9.654, 9.788], ["Al", 1.373, 10.254, 9.899], ["Ni", -1.042, 10.999, 10.038], ["Al", 5.121, 11.788, 10.257], ["Ni", 2.684, 12.404, 10.287], ["Al", 0.331, 13.086, 10.324], ["Ni", -2.036, 13.816, 10.387], ["Al", 7.042, 0.054, 10.48], ["Al", 2.323, 1.421, 10.51], ["Ni", 4.654, 0.738, 10.582], ["Ni", -0.011, 2.0, 10.694], ["Al", 1.466, 3.977, 10.942], ["Al", 6.213, 2.579, 10.945], ["Ni", 3.857, 3.316, 10.98], ["Ni", -0.916, 4.574, 11.17], ["Ni", 2.897, 5.975, 11.273], ["Al", 5.299, 5.333, 11.289], ["Al", 0.54, 6.629, 11.379], ["Ni", 6.747, 7.339, 11.426], ["Al", 4.356, 7.996, 11.535], ["Ni", 1.964, 8.636, 11.59], ["Al", -0.46, 9.333, 11.722], ["Ni", 5.741, 10.025, 11.834], ["Al", 3.303, 10.693, 11.993], ["Ni", 0.884, 11.397, 12.072], ["Al", -1.504, 12.091, 12.188], ["Ni", 4.67, 12.762, 12.376], ["Al", 2.299, 13.406, 12.439], ["Ni", -0.075, 14.108, 12.464], ["Al", 0.421, 0.418, 12.594], ["Ni", 6.637, 1.031, 12.766], ["Ni", 1.913, 2.397, 12.771], ["Al", 4.269, 1.727, 12.804], ["Al", -0.476, 3.012, 12.965], ["Ni", 5.739, 3.704, 13.106], ["Al", 3.34, 4.389, 13.13], ["Ni", 0.935, 5.01, 13.187], ["Al", 7.168, 5.724, 13.305], ["Ni", 4.772, 6.397, 13.405], ["Al", 2.397, 7.046, 13.459], ["Ni", 0.007, 7.728, 13.514], ["Al", 6.213, 8.4, 13.646], ["Ni", 3.826, 9.055, 13.762], ["Al", 1.432, 9.731, 13.832], ["Ni", -0.965, 10.429, 13.919], ["Al", 5.227, 11.075, 14.086], ["Ni", 2.823, 11.743, 14.221], ["Al", 0.434, 12.441, 14.288], ["Ni", -1.958, 13.097, 14.406], ["Al", 4.251, 13.748, 14.566], ["Ni", 4.732, 0.116, 14.629], ["Al", 2.351, 0.786, 14.678], ["Ni", -0.033, 1.426, 14.794], ["Al", 6.181, 2.104, 14.924], ["Ni", 3.811, 2.787, 14.966], ["Al", 1.421, 3.421, 15.017], ["Ni", 7.623, 4.109, 15.135]], "upper_crystal": {"fills_the_heights_above_A": 15.182, "vectors_A": [[-8.5913, 0.0, 0.0], [2.8638, -14.3188, 0.0], [3.8184, 1.3364, 0.1909]], "atoms_A": [["Ni", -0.968, 4.109, 15.135], ["Al", -3.354, 4.777, 15.23]]}}, "notes_on_the_results": {"doubts": ["The segregation energy counts from the guest as an added atom in the bulk. ", "Atoms in the middle between the two boundaries lie up to 0.2 Å from the crystal's sites, so the junction is strained where it meets the perfect crystals, and a longer cell may give other values.", "In r²SCAN, PBEsol and LAK: a crystal's potential in the slab strays from its bulk's by over 0.15 eV somewhere, so the slab may be too short."]}, "run_times": ["relaxations of the guest in the boundary's holes, on the learned potential PET-MAD (312 atoms): 1,050 s on 32 vCPUs (Intel Xeon).", "r²SCAN relaxation of the boundary with its guest, in our DFT code (312 atoms): 478 s on 16 vCPUs (Intel Xeon 6975P-C).", "r²SCAN single points of the grains' perfect crystals, in our DFT code, 2 runs (2 atoms): 10 to 21 s each on one H200.", "r²SCAN relaxation of the clean boundary, in our DFT code (310 atoms): 15 s on one H200.", "relaxations of the guest in the perfect crystal's holes, on the learned potential PET-MAD (145 atoms): 73 s on 32 vCPUs (AMD EPYC).", "r²SCAN relaxation of the guest in the perfect crystal, in our DFT code (145 atoms): 14 s on one H200.", "r²SCAN single point of the perfect supercell, in our DFT code, 2 runs (144 atoms): 7 to 56 s each on one H200.", "r²SCAN single point of the guest in the perfect crystal, in our DFT code (145 atoms): 77 s on one H200.", "PBEsol relaxation of the bulk, in our DFT code (2 atoms): 6 s on 16 vCPUs (AMD EPYC).", "PBEsol single point of the guest in the perfect crystal, in our DFT code (145 atoms): 37 s on one H200.", "PBEsol single point of the perfect supercell, in our DFT code (144 atoms): 54 s on one H200.", "RPBE relaxation of the bulk, in our DFT code (2 atoms): 6 s on 16 vCPUs (AMD EPYC).", "RPBE single point of the guest in the perfect crystal, in our DFT code (145 atoms): 45 s on one H200.", "RPBE single point of the perfect supercell, in our DFT code (144 atoms): 29 s on one H200.", "r²SCAN single point of the bicrystal with its guests, in our DFT code (312 atoms): 1,862 s on 32 vCPUs (Intel Xeon).", "PBEsol single point of the bicrystal with its guests, in our DFT code (312 atoms): 988 s on 32 vCPUs (AMD EPYC 9755).", "PBEsol single points of the grains' perfect crystals, in our DFT code (2 atoms): 18 s on one H200.", "RPBE single point of the bicrystal with its guests, in our DFT code (312 atoms): 801 s on 32 vCPUs (AMD EPYC).", "RPBE single points of the grains' perfect crystals, in our DFT code (2 atoms): 11 s on one H200.", "r²SCAN single point of the bicrystal, in our DFT code (310 atoms): 71 s on one H200.", "PBEsol single point of the bicrystal, in our DFT code (310 atoms): 29 s on one H200.", "RPBE single point of the bicrystal, in our DFT code (310 atoms): 30 s on one H200.", "r²SCAN transmission in our DFT code (471 atoms): 402 s on one H100.", "PBEsol transmission in our DFT code (471 atoms): 316 s on one H100.", "LAK transmission in our DFT code (471 atoms): 788 s on one H100.", "r²SCAN transmission in our DFT code (470 atoms): 350 s on one H200.", "PBEsol transmission in our DFT code (470 atoms): 267 s on one H200.", "LAK transmission in our DFT code (470 atoms): 378 s on one H200.", "r²SCAN relaxation of the boundary with its guests taken out again, in our DFT code (310 atoms): 322 s on 16 vCPUs (Intel Xeon 6975P-C)."]}